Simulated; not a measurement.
{"material": "amorphous SiO₂/largely crystalline HfO₂ with an oxide layer of 50% In and 50% Th", "family": "dipole layers between amorphous silica and largely crystalline hafnia", "design": {"dopant": "Th", "codopant": "In", "share": 50}, "added_cations_1e14_per_cm2": {"In": 3.63, "Th": 3.63}, "method": "Learned potentials made this structure. NEP89 quenched the two films, and PET-MAD relaxed them, and then, with every mass set to 25 u, melted the middle of the stack at 5000 K, held it at 3200 K for 4.5 ps, cooled it to 1400 K in 9 ps and then to 100 K, and relaxed it. r²SCAN at 500 eV (PAW, Γ point, dipole correction) then relaxed it for up to 12 steps, towards 0.12 eV/Å. Atoms tagged 0 stayed where the potentials put them, and those tagged 2 moved as one body. The undoped stacks' and crystalline oxides' values were calculated beforehand in the DFT code, with the same PAW files. A threshold shift is the vacuum step of a blank, which is the same stack with a layer of HfO₂, less this stack's.", "check_against_measurements": "This method missed its check: for six elements, differences between mean shifts were 0.32 V off, where 0.25 was allowed and predicting no change gives 0.44. That supports a large change's direction, and not its size. The other quantities are unchecked. No measured shift was compared for In. No measured shift was compared for Th.", "limits": "There is no silicon channel, gate metal or fixed charge, and the layer was put at the interface by hand. The potentials have no explicit long-range electrostatics. PET-MAD's energies favour large dipoles more than r²SCAN's do, so it probably exaggerates differences between layers. The slab's free faces can set its gap. The melt's height is fixed by an assumed volume for each oxide, which the added thickness mostly repeats.", "note": "This is one small glass. Its step scatters from glass to glass by 0.6 to 1.2 V, depending on the layer, so only the mean of many is a prediction. A state's shares are as the DFT code divides it among the atoms, and another division would give other shares.", "zero_of_the_shifts": "The blank only adds HfO₂ to HfO₂, which should shift nothing, yet its vacuum step lies 0.26 ± 0.05 V from that of the stack with no layer, for an unknown cause. So the zero of these shifts is unsure by about that much, and those from the blank were mostly more negative than the measured ones. This layer's mean shift is negative from the blank and positive from the stack with no layer, so the calculation doesn't show which way it moves a threshold.", "threshold_shift_of_all_cells_V": {"mean": -0.2, "standard_error": 0.065, "cells": 126, "mean_from_the_stack_with_no_layer": 0.063}, "r2SCAN": {"vacuum_step_hafnia_less_silica_eV": -1.927, "slab_gap_eV": 3.592, "highest_filled_state_shares": {"O": 0.94, "Si": 0.0, "Hf": 0.04, "Th": 0.01, "In": 0.0}, "lowest_empty_state_shares": {"O": 0.58, "Si": 0.03, "Hf": 0.05, "Th": 0.04, "In": 0.31}, "threshold_shift_V": 0.356, "largest_force_left_eV_per_angstrom": 0.119, "dopants": {"In": {"effective_coordination_number": 4.28, "oxygen_bond_angstrom": 2.089, "share_of_its_oxygens_on_Si": 0.36, "share_of_its_oxygens_on_Hf": 0.43}, "Th": {"effective_coordination_number": 6.19, "oxygen_bond_angstrom": 2.372, "share_of_its_oxygens_on_Si": 0.11, "share_of_its_oxygens_on_Hf": 0.68}}, "Si_O_Si_bridges": 44, "oxygens_on_one_Si": 8, "O_O_bonds": 0}, "structure_from_the_learned_potentials": {"cell_angstrom": [10.5, 10.5, 29.0], "elements": "O Si Si O O Si Si O O Si O O O O O O Si Si O O O O O Si O O O O O Si O O Si Si Si O O O O O Si O Si O O Si O Si O O O O O O Si Si Si O Si O Si O O O O O Si Si Si O O O O O O O Hf O O Hf Hf O Hf O Hf O O Hf O O O Hf O O Hf O Hf O O Hf O O O O Hf O O O Hf Hf O O O Hf O Hf O Hf O O O Hf O Hf O Hf O O O Hf O O Hf O O Hf O Hf O O O Hf O O O Th O O In O O O In O O O Th O O O Th O Th In In O", "tags": "0111011010010010000011001111000001011000110100110100011000110100110110001221211212112121121222211112112222122112222121112112211212111221221121221111111111111111111111", "positions_angstrom": [[3.617, 1.126, 7.176], [10.241, 1.338, 11.58], [7.633, 0.306, 11.47], [7.682, 0.545, 9.864], [2.63, 7.328, 5.35], [6.998, 5.902, 11.362], [2.618, 1.584, 11.267], [6.095, 4.151, 5.586], [3.747, 0.531, 11.84], [1.507, 3.139, 5.972], [9.418, 0.23, 5.803], [2.075, 8.068, 9.876], [2.141, 4.634, 5.733], [0.182, 6.115, 5.795], [5.97, 2.908, 10.003], [10.441, 2.784, 5.64], [6.279, 2.517, 5.777], [1.749, 6.162, 6.126], [7.219, 9.412, 6.655], [8.988, 1.961, 7.726], [2.144, 8.929, 12.191], [9.134, 0.29, 12.118], [2.459, 2.173, 5.076], [8.832, 9.543, 6.756], [9.65, 5.128, 18.798], [4.495, 8.586, 10.895], [8.25, 6.458, 10.591], [1.466, 6.546, 12.386], [9.32, 8.074, 6.36], [2.61, 7.685, 8.445], [4.846, 8.746, 6.116], [6.202, 2.205, 7.376], [6.778, 5.261, 6.577], [7.517, 8.207, 13.024], [9.443, 6.507, 6.731], [10.05, 1.521, 9.98], [6.876, 1.62, 12.089], [1.699, 2.822, 7.567], [9.465, 6.393, 8.363], [7.808, 2.2, 5.325], [1.365, 7.817, 11.306], [5.695, 6.248, 10.484], [3.26, 8.761, 5.893], [10.341, 7.742, 10.735], [5.09, 1.649, 5.06], [9.194, 1.832, 6.101], [2.812, 1.597, 9.647], [3.73, 9.403, 12.134], [9.324, 9.931, 8.255], [0.086, 5.104, 10.285], [3.969, 6.852, 8.759], [2.619, 8.9, 7.371], [6.53, 4.688, 8.077], [1.239, 0.84, 11.74], [6.214, 3.047, 11.6], [3.077, 2.262, 8.203], [6.088, 8.315, 7.022], [6.265, 6.781, 6.532], [9.732, 6.407, 9.96], [9.974, 2.714, 12.406], [3.602, 1.123, 5.545], [5.013, 3.471, 12.571], [8.343, 5.433, 6.232], [1.749, 6.509, 7.733], [7.123, 9.316, 11.891], [6.788, 6.766, 12.744], [5.746, 3.326, 8.454], [8.999, 0.875, 8.937], [5.059, 7.556, 9.756], [5.972, 8.356, 8.655], [3.092, 10.142, 5.043], [4.138, 3.494, 8.303], [1.012, 0.699, 18.085], [0.226, 7.948, 21.934], [0.274, 9.699, 23.889], [6.818, 9.75, 20.314], [1.64, 9.697, 22.414], [1.116, 8.182, 18.033], [7.107, 2.59, 20.406], [6.889, 2.69, 22.432], [7.888, 9.358, 18.417], [5.478, 0.945, 21.944], [8.392, 6.115, 17.72], [0.365, 8.576, 15.135], [9.481, 4.442, 23.524], [6.578, 6.27, 20.221], [8.333, 9.695, 23.954], [0.386, 2.467, 17.194], [4.079, 7.524, 17.565], [8.0, 4.44, 22.146], [1.832, 2.662, 20.327], [6.889, 6.192, 22.432], [3.076, 9.695, 23.948], [8.335, 6.195, 23.954], [1.64, 2.696, 22.411], [1.28, 6.276, 20.242], [1.076, 9.592, 16.734], [1.617, 1.926, 15.792], [4.477, 3.524, 15.958], [6.892, 9.692, 22.428], [9.427, 9.957, 19.734], [5.774, 9.549, 18.141], [5.519, 2.691, 23.905], [5.474, 4.44, 21.946], [1.639, 6.197, 22.414], [2.755, 7.948, 22.13], [9.368, 6.467, 15.947], [8.004, 7.942, 22.141], [9.479, 7.944, 23.524], [5.914, 4.418, 19.671], [7.599, 0.97, 18.423], [5.475, 7.936, 21.945], [8.334, 2.69, 23.958], [9.481, 0.944, 23.523], [5.52, 6.189, 23.905], [0.201, 8.097, 19.796], [0.224, 4.446, 21.932], [5.512, 0.722, 19.425], [7.042, 8.814, 14.479], [7.103, 3.775, 14.756], [0.276, 2.697, 23.89], [2.322, 0.782, 19.68], [4.024, 10.002, 20.157], [4.222, 4.445, 23.526], [5.518, 9.693, 23.895], [0.672, 4.375, 19.73], [5.535, 0.795, 15.94], [2.758, 0.945, 22.128], [5.473, 2.689, 18.586], [4.222, 7.944, 23.526], [1.504, 4.015, 17.878], [9.964, 2.595, 19.206], [8.782, 8.364, 15.508], [2.753, 4.449, 22.13], [0.275, 6.195, 23.89], [0.549, 6.69, 14.291], [0.228, 0.95, 21.932], [4.224, 0.944, 23.525], [7.357, 7.864, 16.976], [9.215, 2.714, 16.104], [8.006, 0.943, 22.137], [8.787, 1.317, 20.069], [3.077, 2.696, 23.941], [3.077, 6.198, 23.945], [1.928, 6.068, 15.444], [4.81, 7.883, 19.636], [8.864, 7.623, 19.028], [1.478, 9.582, 20.357], [9.0, 3.454, 14.11], [9.28, 9.767, 16.859], [2.481, 3.1, 11.791], [4.834, 6.299, 15.28], [3.572, 1.479, 16.22], [10.315, 4.934, 13.711], [4.384, 9.069, 13.564], [7.258, 4.338, 11.744], [4.962, 8.768, 15.718], [9.061, 7.877, 13.451], [6.932, 4.738, 17.858], [4.262, 5.367, 19.163], [3.387, 5.423, 16.959], [3.688, 1.1, 18.325], [6.742, 2.578, 16.691], [5.264, 4.629, 14.204], [0.907, 4.357, 11.945], [2.951, 9.841, 16.13]]}, "structure_after_r2SCAN": {"cell_angstrom": [10.5, 10.5, 29.0], "elements": "O Si Si O O Si Si O O Si O O O O O O Si Si O O O O O Si O O O O O Si O O Si Si Si O O O O O Si O Si O O Si O Si O O O O O O Si Si Si O Si O Si O O O O O Si Si Si O O O O O O O Hf O O Hf Hf O Hf O Hf O O Hf O O O Hf O O Hf O Hf O O Hf O O O O Hf O O O Hf Hf O O O Hf O Hf O Hf O O O Hf O Hf O Hf O O O Hf O O Hf O O Hf O Hf O O O Hf O O O Th O O In O O O In O O O Th O O O Th O Th In In O", "tags": "0111011010010010000011001111000001011000110100110100011000110100110110001221211212112121121222211112112222122112222121112112211212111221221121221111111111111111111111", "positions_angstrom": [[3.617, 1.126, 7.176], [10.341, 1.379, 11.535], [7.7, 0.378, 11.467], [7.75, 0.655, 9.873], [2.63, 7.328, 5.35], [7.07, 5.93, 11.283], [2.708, 1.572, 11.242], [6.095, 4.151, 5.586], [3.849, 0.526, 11.786], [1.507, 3.139, 5.972], [9.418, 0.23, 5.803], [2.13, 8.201, 9.842], [2.141, 4.634, 5.733], [0.182, 6.115, 5.795], [5.973, 2.91, 10.001], [10.441, 2.784, 5.64], [6.279, 2.517, 5.777], [1.749, 6.162, 6.126], [7.219, 9.412, 6.655], [8.988, 1.961, 7.726], [2.22, 8.963, 12.19], [9.197, 0.397, 12.132], [2.459, 2.173, 5.076], [8.832, 9.543, 6.756], [10.042, 5.298, 18.544], [4.545, 8.553, 10.893], [8.301, 6.582, 10.566], [1.662, 6.562, 12.252], [9.32, 8.074, 6.36], [2.61, 7.685, 8.445], [4.846, 8.746, 6.116], [6.202, 2.205, 7.376], [6.778, 5.261, 6.577], [7.64, 8.232, 12.905], [9.443, 6.507, 6.731], [10.195, 1.442, 9.924], [6.917, 1.672, 12.101], [1.699, 2.822, 7.567], [9.465, 6.393, 8.363], [7.808, 2.2, 5.325], [1.455, 7.871, 11.262], [5.74, 6.233, 10.441], [3.26, 8.761, 5.893], [10.433, 7.766, 10.7], [5.09, 1.649, 5.06], [9.194, 1.832, 6.101], [2.821, 1.552, 9.621], [3.814, 9.411, 12.105], [9.324, 9.931, 8.255], [0.099, 5.126, 10.284], [3.969, 6.852, 8.759], [2.619, 8.9, 7.371], [6.53, 4.688, 8.077], [1.327, 0.88, 11.789], [6.291, 3.104, 11.573], [3.077, 2.262, 8.203], [6.088, 8.315, 7.022], [6.265, 6.781, 6.532], [9.784, 6.445, 9.946], [10.094, 2.825, 12.233], [3.602, 1.123, 5.545], [5.155, 3.627, 12.574], [8.343, 5.433, 6.232], [1.749, 6.509, 7.733], [7.222, 9.353, 11.794], [6.863, 6.782, 12.69], [5.746, 3.326, 8.454], [9.06, 0.883, 8.928], [5.077, 7.54, 9.74], [5.972, 8.356, 8.655], [3.092, 10.142, 5.043], [4.138, 3.494, 8.303], [1.32, 0.887, 17.824], [0.614, 8.132, 21.713], [0.663, 9.883, 23.668], [7.199, 9.961, 20.115], [2.029, 9.881, 22.193], [1.384, 8.384, 17.782], [7.541, 2.831, 20.199], [7.278, 2.874, 22.211], [8.233, 9.51, 18.221], [5.866, 1.129, 21.723], [8.707, 6.277, 17.563], [0.592, 8.697, 14.897], [9.869, 4.626, 23.303], [6.978, 6.434, 20.006], [8.722, 9.879, 23.733], [0.719, 2.676, 16.976], [4.281, 7.725, 17.452], [8.389, 4.624, 21.924], [2.212, 2.837, 20.103], [7.278, 6.376, 22.211], [3.464, 9.879, 23.727], [8.723, 6.379, 23.733], [2.029, 2.88, 22.19], [1.662, 6.462, 20.016], [1.304, 9.768, 16.471], [1.927, 2.197, 15.551], [4.791, 3.709, 15.822], [7.281, 9.876, 22.206], [9.795, 10.132, 19.497], [6.106, 9.668, 17.972], [5.908, 2.875, 23.683], [5.862, 4.624, 21.725], [2.027, 6.381, 22.192], [3.144, 8.132, 21.909], [9.684, 6.596, 15.789], [8.392, 8.126, 21.919], [9.868, 8.127, 23.303], [6.283, 4.572, 19.498], [7.925, 1.135, 18.214], [5.863, 8.12, 21.724], [8.722, 2.874, 23.736], [9.87, 1.128, 23.302], [5.908, 6.373, 23.684], [0.553, 8.28, 19.575], [0.612, 4.63, 21.711], [5.826, 0.855, 19.222], [7.232, 8.894, 14.354], [7.398, 3.967, 14.614], [0.665, 2.881, 23.668], [2.635, 0.959, 19.421], [4.357, 10.179, 19.96], [4.611, 4.629, 23.305], [5.907, 9.877, 23.674], [1.039, 4.556, 19.521], [5.828, 0.969, 15.77], [3.146, 1.129, 21.907], [5.788, 2.846, 18.466], [4.611, 8.128, 23.305], [1.88, 4.198, 17.684], [10.334, 2.777, 19.018], [9.033, 8.477, 15.301], [3.142, 4.633, 21.909], [0.664, 6.379, 23.669], [0.84, 6.752, 14.226], [0.617, 1.134, 21.711], [4.612, 1.128, 23.303], [7.684, 7.994, 16.824], [9.501, 2.829, 15.952], [8.395, 1.127, 21.916], [9.134, 1.493, 19.833], [3.465, 2.88, 23.72], [3.465, 6.382, 23.724], [2.287, 6.277, 15.327], [5.122, 8.016, 19.472], [9.212, 7.784, 18.856], [1.841, 9.75, 20.131], [9.261, 3.569, 13.974], [9.551, 9.929, 16.614], [2.662, 3.101, 11.732], [5.182, 6.497, 15.253], [3.863, 1.673, 15.976], [10.714, 4.929, 13.709], [4.526, 9.094, 13.502], [7.381, 4.369, 11.617], [5.197, 8.936, 15.626], [9.188, 7.89, 13.278], [7.281, 4.86, 17.685], [4.635, 5.57, 19.024], [3.731, 5.566, 16.846], [4.016, 1.249, 18.085], [7.035, 2.723, 16.529], [5.599, 4.89, 14.093], [1.136, 4.409, 11.834], [3.176, 10.064, 15.901]]}, "run_times": ["melt and quench of 2 cells with the learned potential PET-MAD, 64 runs (166 atoms): 2,127 to 7,478 s each on 4 vCPUs (AMD EPYC, Intel Xeon).", "r²SCAN relaxation, 128 runs (166 atoms): 109 to 1,569 s each on 16 vCPUs (AMD EPYC, Intel Xeon).", "HSE06 single point, 4 runs (166 atoms): 486 to 1,029 s each on 16 vCPUs (AMD EPYC, Intel Xeon)."]}